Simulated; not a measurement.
{"formula": "Y2RhSi3", "space_group": "P6_3/mmc", "property": "a calculation that gave no result", "of": {"calculation": "a search for hops in a learned potential", "settings": {"ion": "Si", "by": "vacancy"}}, "method": {"name": "a search for hops in a learned potential, for the crystal as relaxed in r²SCAN", "program": "UPET 0.3.1, and the DFT code"}, "structure": {"cell": {"a": 8.139, "c": 7.965}, "sites": [["Y", "2b", 0, 0, 0.25], ["Y", "6h", 0.4927, 0.9854, 0.25], ["Rh", "4f", "1/3", "2/3", 0.5282], ["Si", "12k", 0.1672, 0.3344, 0.5001]], "relaxed_in": "r²SCAN", "starting_structure": "a calculated one from the Materials Project"}, "ground_state": {"method": "r²SCAN", "program": "dft", "energy_above_hull_meV_per_atom": 0, "magnetic_order": "none"}, "notes_on_the_results": {"notes": ["No barrier is given for Si by vacancies, since the lowest path that was found between Si's own sites needs a hop of 3.98 Å, while Rh's lie 2.35 Å from them, so that a cycle of jumps through those, which isn't tried, may be lower. So DFT had no sound path to calculate. The search ran in the learned potential PET-MAD, in a supercell of 72 atoms that repeats every 11.4 Å, with the crystal's lattice held. The vacancy and its saddles were then relaxed again in a cell of 288 atoms (18.1 Å), whose energies are given. Energies are counted from the vacancy's lowest form. The lowest hops are one of 2.36 Å along ⟨1 −1 0⟩, with its saddle at 0.88 eV; one of 3.98 Å along c, at 2.40 eV; another of 3.98 Å along c, at 2.40 eV; one of 4.06 Å along a, at 3.03 eV; one of 5.69 Å along ⟨101⟩, at 3.82 eV in the smaller cell. A saddle that is given only for the smaller cell couldn't be followed into the larger. Of 11 candidate hops, 7 were followed to a saddle. The search dropped 2 of the 11 beforehand, for lying over about 5 eV halfway or for sliding to another resting place. As the potential relaxes them, without DFT, the hops that it followed to a saddle cross the crystal along c at 2.40 eV, which fails a check and may be far off. That figure doesn't count as a value. Every barrier, place, length and energy here, but the perfect crystal's, comes from structures that the learned potential relaxed and DFT didn't. Within one search, any second potential only recalculates the energies, with no atom moved, and its figures aren't given here."]}, "run_times": {"this_calculation": ["The learned potential PET-MAD, relaxations and nudged elastic bands for a vacancy's hops, then single points of the smaller cell in PET-OMat (71 atoms, at least 7 paths, minima and saddles relaxed again with 287 atoms): 13 min on 16 vCPUs (AMD EPYC)."]}}